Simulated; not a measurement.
{"formula": "Ru2MnSi", "space_group": "Fm-3m", "property": "phonon spectrum", "method": {"name": "harmonic phonons by finite displacements in r²SCAN", "program": "The DFT code for the forces and phonopy 4.13 for the interpolation, with our own scripts for the force constants and sums", "known_error": "In our tests on crystals that r²SCAN makes magnetic metals, the highest optical frequency at Γ, without any longitudinal shift, was typically 4% from the measured one and at worst 19% (12 crystals), but it gave a stable ferromagnet (hcp Co) a large imaginary mode in two programs."}, "notes": ["The force constants are from frozen waves at 8 distinct wavevectors, on a superlattice that is at least 11 Å across.", "Its magnetic state has less symmetry than its space group, as has any distortion that comes with it, which can split modes, and where it makes two kinds of one named point, the softer is listed.", "The electrons are smeared by 0.15 eV, which weakens any anomaly that comes from the Fermi surface.", "The sums over the modes are given whether or not the crystal survives to each temperature, and leave out anharmonicity, thermal expansion, the electrons' part and the spins' part.", "The k-points can move a metal's low modes far: in our tests a denser mesh raised one by half in one metal, and made a large imaginary one real in another.", "An instability that the Fermi surface causes between the calculated wavevectors could be missed, as could a weak one to a uniform strain.", "The Debye temperature is that of a Debye spectrum with the same mean frequency, and can lie far from the usual one, which rests on the sound waves.", "The dispersion's lines are in the reciprocal axes of the conventional cell, and run from Γ up to the wave that doubles the primitive cell. A point with * is interpolated, which is least sure for the lowest branches, and can make a real mode imaginary. The moments make some equivalent directions unlike. Each line is only one of those, and its indices don't say which.", "The remaining notes are on the crystal's structure and ground state.", "r²SCAN can give a metal moments that are too large, or that the real one lacks, and can choose the wrong order."], "caution": "The crystal's structure or ground state is in some doubt; see the notes after the results.", "values": {"has_imaginary_modes": false, "highest_frequency_cm-1": 371, "optical_frequencies_at_gamma_cm-1": [217, 222, 222, 281, 281, 282, 301, 310, 310], "frequencies_at_zone_boundary_cm-1": {"L": [144, 147, 172, 175, 192, 197, 283, 284, 288, 290, 304, 317], "X": [153, 157, 158, 158, 160, 210, 226, 273, 274, 321, 324, 371]}, "dispersion_cm-1": {"(ζ, 0, 0)": {"ζ = 0": [0, 0, 0, 217, 222, 222, 281, 281, 282, 301, 310, 310], "ζ = 1/4*": [56, 57, 91, 210, 215, 216, 279, 280, 285, 302, 310, 311], "ζ = 1/2": [104, 106, 159, 192, 195, 197, 265, 278, 278, 311, 315, 332], "ζ = 3/4*": [137, 141, 171, 172, 173, 198, 240, 275, 275, 318, 321, 359], "ζ = 1": [153, 157, 158, 158, 160, 210, 226, 273, 274, 321, 324, 371]}, "(ζ, ζ, 0)": {"ζ = 0": [0, 0, 0, 217, 222, 222, 281, 281, 282, 301, 310, 310], "ζ = 1/4*": [65, 75, 122, 203, 207, 217, 279, 281, 288, 303, 307, 314], "ζ = 1/2": [119, 130, 171, 182, 197, 198, 267, 279, 283, 308, 318, 331], "ζ = 3/4*": [148, 154, 164, 173, 188, 196, 241, 274, 276, 317, 321, 351], "ζ = 1": [153, 157, 158, 158, 160, 210, 226, 273, 274, 321, 324, 371]}, "(ζ, ζ, ζ)": {"ζ = 0": [0, 0, 0, 217, 222, 222, 281, 281, 282, 301, 310, 310], "ζ = 1/8*": [45, 47, 84, 211, 215, 219, 281, 283, 284, 301, 309, 311], "ζ = 1/4*": [89, 90, 145, 198, 205, 208, 282, 285, 285, 300, 309, 319], "ζ = 3/8*": [124, 126, 179, 189, 190, 194, 283, 283, 287, 295, 307, 321], "ζ = 1/2": [144, 147, 172, 175, 192, 197, 283, 284, 288, 290, 304, 317]}}, "density_of_states": {"bin_width_cm-1": 20, "percent_of_modes": [0, 0, 0, 1, 1, 2, 5, 9, 13, 15, 4, 1, 3, 12, 10, 13, 8, 2, 0]}, "mean_frequency_cm-1": 231, "mean_frequency_by_element_cm-1": {"Ru": 185, "Mn": 258, "Si": 295}, "debye_temperature_of_the_mean_frequency_K": 443, "widest_gap_cm-1": 0, "zero_point_energy_meV_per_atom": 42.9, "vibrational_free_energy_meV_per_atom": {"50 K": 43, "100 K": 41, "200 K": 30, "298 K": 8, "600 K": -98, "1000 K": -298}, "vibrational_entropy_J_per_K_mol_atoms": {"50 K": 0.9, "100 K": 5.6, "200 K": 16.6, "298 K": 25.0, "600 K": 41.5, "1000 K": 54.0}, "isochoric_heat_capacity_J_per_K_mol_atoms": {"50 K": 3.0, "100 K": 11.3, "200 K": 19.7, "298 K": 22.3, "600 K": 24.3, "1000 K": 24.7}, "isochoric_specific_heat_at_298_K_J_per_g_K": 0.313, "mean_on_site_force_constant_N_per_m": {"Ru": 220, "Mn": 228, "Si": 148}, "rms_displacement_along_one_axis_at_298_K_Å": {"Ru": 0.055, "Mn": 0.056, "Si": 0.065}, "rms_displacement_along_one_axis_at_0_K_Å": {"Ru": 0.031, "Mn": 0.036, "Si": 0.046}}, "structure": {"cell": {"a": 5.883}, "sites": [["Ru", "8c", 0.25, 0.25, 0.25], ["Mn", "4a", 0, 0, 0], ["Si", "4b", 0.5, 0.5, 0.5]], "relaxed_in": "r²SCAN", "starting_structure": "a calculated one from the Materials Cloud three-dimensional crystals database, as copied in the data set Massive Atomic Diversity"}, "ground_state": {"method": "r²SCAN", "program": "dft", "energy_above_hull_meV_per_atom": 0, "magnetic_order": "antiferromagnetic"}, "notes_on_the_results": {"notes": ["The zone's boundary is listed only where a wave doubles the cell. The softest mode there has 74% of its kinetic energy on Ru and 26% on Mn, and moves the atoms mostly across the wavevector. Mn moves furthest.", "The spectrum has no gap wider than 6 cm⁻¹.", "The forces are those of its calculated antiferromagnetic order at 0 K.", "The remaining notes are on the crystal's structure and ground state.", "In its magnetic order, a distortion shifts atoms by up to 0.01 Å, which is averaged out in the structure that is given."]}, "run_times": {"this_property": ["r²SCAN single point, 34 runs (spin-polarised): from 12 s (8 atoms, 1,728 k-points) to 4.3 min (32 atoms, 432 k-points) on 16 vCPUs (AMD EPYC), summing to 75 min.", "phonopy, phonon spectrum and thermal properties from given force constants (4 atoms): 2 s on 4 vCPUs (AMD EPYC).", "phonopy, phonon density of states from given force constants (4 atoms): 2 s on 4 vCPUs (AMD EPYC).", "phonopy, phonon dispersion from given force constants (4 atoms): 1 s on 4 vCPUs (AMD EPYC).", "Together these used 20 vCPU-hours."]}}